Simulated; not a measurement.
{"material": "amorphous Ba₀.₆Hf₀.₄O₁.₄ on 4H-SiC", "family": "amorphous insulators on GaN and silicon carbide", "design": {"channel": "4H-SiC", "host": "Ba", "guest": "Hf", "share": 0.4, "nitrogen": 0}, "what": "one periodic stack of amorphous Ba₀.₆Hf₀.₄O₁.₄ and 4H-SiC(0001), with two interfaces", "formula": "Ba21Hf14C120H24O61Si120", "method": "Quenched from the melt with the learned potential PET-MAD, and partly relaxed in r²SCAN with the channel's inner planes held. The barriers use this stack's line-up, HSE06 edges for the channel, and dielectric-dependent PBE0 edges for the vibrating glass. The channel is two mirrored halves, whose backs are capped with hydrogen and face each other across a gap.", "check_against_measurements": {"summary": "Barriers for holes were compared with 18 photoemission values from three groups, mostly of simple oxides on GaN. A change of insulator within one group's values was 0.63 eV off, against 1.03 eV for predicting no change, but among the metal oxides alone it was hardly better than predicting no change. Barriers for electrons failed the same check (1.6 eV off, no better than no change), and oxynitrides, the interface's own dipole and the other properties are unchecked.", "properties": {"barrier for holes": {"bar": "missed, with an error in a change of 0.63 eV, where 0.5 was allowed and predicting no change gives 1.03", "least_change_taken_as_resolved": "0.65 eV"}}, "failed": {"barrier for electrons": "an error in a change of 1.63 eV, against a bar of 0.50 and 1.60 for predicting no change"}}, "known_limit": "Against 12 measured cases on GaN and SiC, ten of this method's conduction edges were within about 0.8 eV, as often high as low. MgO's was about 3 eV too low, and that of an oxide of Al and Ti 1.5 eV too high. So a change in the barrier for electrons between insulators was no better than predicting none.", "caveats": ["By our own rule, a cell is partly crystallised if its cations' strongest Bragg peak is over half a perfect crystal's. Glassy ones have 0.15 to 0.4 of it, and some lie between.", "The hybrid's gaps of these glasses can miss those of real films by about 2 eV either way. Silica's is 9.9 eV against a measured 8.9 (Afanas'ev and Stesmans, 2000), and MgO's barriers on GaN are 2.3 eV for holes and 0.1 for electrons, against a measured 1.2 and 2.8 (Supardan and colleagues, 2019)."], "quench_ps": 13.8, "partly_crystallised": false, "strongest_bragg_peak_of_the_cations": 0.349, "barriers_ev": {"electrons": -0.376, "holes": 2.473}, "r2scan_gap_at_one_k_point_ev": 1.601, "largest_force_left_ev_angstrom": 0.295, "structure_from_learned_potential": {"lattice_angstrom": [[9.228, 5.328, 0.0], [-9.228, 5.328, 0.0], [0.0, 0.0, 47.999]], "sites_fractional": [["Si", 0.9997, 0.5012, 0.5716], ["Si", 0.1654, 0.8328, 0.5712], ["Si", 0.0007, 0.0019, 0.5729], ["Si", 0.1677, 0.3369, 0.5734], ["Si", 0.3335, 0.671, 0.5715], ["Si", 0.3352, 0.1658, 0.5721], ["Si", 0.509, 0.5009, 0.571], ["Si", 0.6609, 0.8316, 0.5722], ["Si", 0.5026, 0.0048, 0.572], ["Si", 0.6687, 0.3351, 0.5599], ["Si", 0.8356, 0.673, 0.5718], ["Si", 0.8407, 0.1728, 0.5738], ["C", 0.1645, 0.666, 0.5579], ["C", 0.3337, 0.9999, 0.5584], ["C", 0.1687, 0.1698, 0.5593], ["C", 0.3377, 0.5022, 0.5595], ["C", 0.4995, 0.8372, 0.5579], ["C", 0.4993, 0.3314, 0.5564], ["C", 0.6696, 0.6698, 0.5578], ["C", 0.8324, 0.002, 0.5597], ["C", 0.6721, 0.1688, 0.558], ["C", 0.8353, 0.5048, 0.5577], ["C", 0.0011, 0.8364, 0.558], ["C", 0.0023, 0.3367, 0.5585], ["Si", 0.1666, 0.6664, 0.5188], ["Si", 0.3325, 0.9992, 0.519], ["Si", 0.1665, 0.1669, 0.5195], ["Si", 0.3338, 0.5005, 0.5195], ["Si", 0.4995, 0.8337, 0.5189], ["Si", 0.4981, 0.3327, 0.5172], ["Si", 0.6673, 0.6681, 0.5188], ["Si", 0.8335, 0.0006, 0.5197], ["Si", 0.6677, 0.1652, 0.5178], ["Si", 0.8351, 0.5024, 0.5175], ["Si", 0.0001, 0.8346, 0.5189], ["Si", 0.0011, 0.3337, 0.5191], ["C", 0.1667, 0.5, 0.5055], ["C", 0.3333, 0.8333, 0.5055], ["C", 0.1667, 1.0, 0.5055], ["C", 0.3333, 0.3333, 0.5055], ["C", 0.5, 0.6667, 0.5055], ["C", 0.5, 0.1667, 0.5055], ["C", 0.6667, 0.5, 0.5055], ["C", 0.8333, 0.8333, 0.5055], ["C", 0.6667, 1.0, 0.5055], ["C", 0.8333, 0.3333, 0.5055], ["C", 0.0, 0.6667, 0.5055], ["C", 0.0, 0.1667, 0.5055], ["Si", 0.1667, 0.5, 0.466], ["Si", 0.3333, 0.8333, 0.466], ["Si", 0.1667, 1.0, 0.466], ["Si", 0.3333, 0.3333, 0.466], ["Si", 0.5, 0.6667, 0.466], ["Si", 0.5, 0.1667, 0.466], ["Si", 0.6667, 0.5, 0.466], ["Si", 0.8333, 0.8333, 0.466], ["Si", 0.6667, 1.0, 0.466], ["Si", 0.8333, 0.3333, 0.466], ["Si", 0.0, 0.6667, 0.466], ["Si", 0.0, 0.1667, 0.466], ["C", 0.1667, 0.6667, 0.4529], ["C", 0.3333, 0.0, 0.4529], ["C", 0.1667, 0.1667, 0.4529], ["C", 0.3333, 0.5, 0.4529], ["C", 0.5, 0.8333, 0.4529], ["C", 0.5, 0.3333, 0.4529], ["C", 0.6667, 0.6667, 0.4529], ["C", 0.8333, 0.0, 0.4529], ["C", 0.6667, 0.1667, 0.4529], ["C", 0.8333, 0.5, 0.4529], ["C", 0.0, 0.8333, 0.4529], ["C", 0.0, 0.3333, 0.4529], ["Si", 0.1667, 0.6667, 0.4136], ["Si", 0.3333, 0.0, 0.4136], ["Si", 0.1667, 0.1667, 0.4136], ["Si", 0.3333, 0.5, 0.4136], ["Si", 0.5, 0.8333, 0.4136], ["Si", 0.5, 0.3333, 0.4136], ["Si", 0.6667, 0.6667, 0.4136], ["Si", 0.8333, 0.0, 0.4136], ["Si", 0.6667, 0.1667, 0.4136], ["Si", 0.8333, 0.5, 0.4136], ["Si", 0.0, 0.8333, 0.4136], ["Si", 0.0, 0.3333, 0.4136], ["C", 1.0, 0.5, 0.4006], ["C", 0.1667, 0.8333, 0.4006], ["C", 0.0, 0.0, 0.4006], ["C", 0.1667, 0.3333, 0.4006], ["C", 0.3333, 0.6667, 0.4006], ["C", 0.3333, 0.1667, 0.4006], ["C", 0.5, 0.5, 0.4006], ["C", 0.6667, 0.8333, 0.4006], ["C", 0.5, 1.0, 0.4006], ["C", 0.6667, 0.3333, 0.4006], ["C", 0.8333, 0.6667, 0.4006], ["C", 0.8333, 0.1667, 0.4006], ["Si", 1.0, 0.5, 0.3611], ["Si", 0.1667, 0.8333, 0.3611], ["Si", 0.0, 0.0, 0.3611], ["Si", 0.1667, 0.3333, 0.3611], ["Si", 0.3333, 0.6667, 0.3611], ["Si", 0.3333, 0.1667, 0.3611], ["Si", 0.5, 0.5, 0.3611], ["Si", 0.6667, 0.8333, 0.3611], ["Si", 0.5, 1.0, 0.3611], ["Si", 0.6667, 0.3333, 0.3611], ["Si", 0.8333, 0.6667, 0.3611], ["Si", 0.8333, 0.1667, 0.3611], ["C", 0.1667, 0.6667, 0.348], ["C", 0.3333, 0.0, 0.348], ["C", 0.1667, 0.1667, 0.348], ["C", 0.3333, 0.5, 0.348], ["C", 0.5, 0.8333, 0.348], ["C", 0.5, 0.3333, 0.348], ["C", 0.6667, 0.6667, 0.348], ["C", 0.8333, 0.0, 0.348], ["C", 0.6667, 0.1667, 0.348], ["C", 0.8333, 0.5, 0.348], ["C", 0.0, 0.8333, 0.348], ["C", 0.0, 0.3333, 0.348], ["H", 0.1667, 0.6667, 0.3257], ["H", 0.3333, 0.0, 0.3257], ["H", 0.1667, 0.1667, 0.3257], ["H", 0.3333, 0.5, 0.3257], ["H", 0.5, 0.8333, 0.3257], ["H", 0.5, 0.3333, 0.3257], ["H", 0.6667, 0.6667, 0.3257], ["H", 0.8333, 0.0, 0.3257], ["H", 0.6667, 0.1667, 0.3257], ["H", 0.8333, 0.5, 0.3257], ["H", 0.0, 0.8333, 0.3257], ["H", 0.0, 0.3333, 0.3257], ["Si", 0.9971, 0.5103, 0.9994], ["Si", 0.1656, 0.8373, 0.9989], ["Si", 0.9996, 0.003, 0.9998], ["Si", 0.166, 0.3354, 0.0087], ["Si", 0.3234, 0.6616, 0.9996], ["Si", 0.3375, 0.1705, 0.0003], ["Si", 0.4974, 0.5018, 0.0002], ["Si", 0.6619, 0.834, 0.9989], ["Si", 0.4966, 0.9989, 0.9981], ["Si", 0.6654, 0.3439, 0.999], ["Si", 0.8301, 0.6704, 0.9993], ["Si", 0.8303, 0.1684, 0.9964], ["C", 0.1635, 0.671, 0.0132], ["C", 0.3317, 0.0012, 0.0128], ["C", 0.1673, 0.1683, 0.0136], ["C", 0.3324, 0.5016, 0.0144], ["C", 0.4938, 0.8309, 0.0124], ["C", 0.4982, 0.3367, 0.0137], ["C", 0.6645, 0.6684, 0.013], ["C", 0.8322, 0.0038, 0.0119], ["C", 0.6657, 0.1709, 0.011], ["C", 0.8321, 0.5053, 0.0134], ["C", 0.9986, 0.8358, 0.0126], ["C", 0.9983, 0.3382, 0.0113], ["Si", 0.1663, 0.6685, 0.0523], ["Si", 0.3335, 0.9997, 0.052], ["Si", 0.167, 0.166, 0.0534], ["Si", 0.3345, 0.5014, 0.0537], ["Si", 0.4989, 0.8332, 0.0518], ["Si", 0.5003, 0.3338, 0.0525], ["Si", 0.6669, 0.6671, 0.0521], ["Si", 0.8323, 0.0003, 0.0516], ["Si", 0.6662, 0.1668, 0.0511], ["Si", 0.8331, 0.5013, 0.0523], ["Si", 0.9993, 0.8331, 0.0521], ["Si", 0.9983, 0.334, 0.0526], ["C", 0.1667, 0.5, 0.0655], ["C", 0.3333, 0.8333, 0.0655], ["C", 0.1667, 1.0, 0.0655], ["C", 0.3333, 0.3333, 0.0655], ["C", 0.5, 0.6667, 0.0655], ["C", 0.5, 0.1667, 0.0655], ["C", 0.6667, 0.5, 0.0655], ["C", 0.8333, 0.8333, 0.0655], ["C", 0.6667, 1.0, 0.0655], ["C", 0.8333, 0.3333, 0.0655], ["C", 0.0, 0.6667, 0.0655], ["C", 0.0, 0.1667, 0.0655], ["Si", 0.1667, 0.5, 0.1049], ["Si", 0.3333, 0.8333, 0.1049], ["Si", 0.1667, 1.0, 0.1049], ["Si", 0.3333, 0.3333, 0.1049], ["Si", 0.5, 0.6667, 0.1049], ["Si", 0.5, 0.1667, 0.1049], ["Si", 0.6667, 0.5, 0.1049], ["Si", 0.8333, 0.8333, 0.1049], ["Si", 0.6667, 1.0, 0.1049], ["Si", 0.8333, 0.3333, 0.1049], ["Si", 0.0, 0.6667, 0.1049], ["Si", 0.0, 0.1667, 0.1049], ["C", 0.1667, 0.6667, 0.1181], ["C", 0.3333, 0.0, 0.1181], ["C", 0.1667, 0.1667, 0.1181], ["C", 0.3333, 0.5, 0.1181], ["C", 0.5, 0.8333, 0.1181], ["C", 0.5, 0.3333, 0.1181], ["C", 0.6667, 0.6667, 0.1181], ["C", 0.8333, 0.0, 0.1181], ["C", 0.6667, 0.1667, 0.1181], ["C", 0.8333, 0.5, 0.1181], ["C", 0.0, 0.8333, 0.1181], ["C", 0.0, 0.3333, 0.1181], ["Si", 0.1667, 0.6667, 0.1574], ["Si", 0.3333, 0.0, 0.1574], ["Si", 0.1667, 0.1667, 0.1574], ["Si", 0.3333, 0.5, 0.1574], ["Si", 0.5, 0.8333, 0.1574], ["Si", 0.5, 0.3333, 0.1574], ["Si", 0.6667, 0.6667, 0.1574], ["Si", 0.8333, 0.0, 0.1574], ["Si", 0.6667, 0.1667, 0.1574], ["Si", 0.8333, 0.5, 0.1574], ["Si", 0.0, 0.8333, 0.1574], ["Si", 0.0, 0.3333, 0.1574], ["C", 1.0, 0.5, 0.1704], ["C", 0.1667, 0.8333, 0.1704], ["C", 0.0, 0.0, 0.1704], ["C", 0.1667, 0.3333, 0.1704], ["C", 0.3333, 0.6667, 0.1704], ["C", 0.3333, 0.1667, 0.1704], ["C", 0.5, 0.5, 0.1704], ["C", 0.6667, 0.8333, 0.1704], ["C", 0.5, 1.0, 0.1704], ["C", 0.6667, 0.3333, 0.1704], ["C", 0.8333, 0.6667, 0.1704], ["C", 0.8333, 0.1667, 0.1704], ["Si", 1.0, 0.5, 0.2098], ["Si", 0.1667, 0.8333, 0.2098], ["Si", 0.0, 0.0, 0.2098], ["Si", 0.1667, 0.3333, 0.2098], ["Si", 0.3333, 0.6667, 0.2098], ["Si", 0.3333, 0.1667, 0.2098], ["Si", 0.5, 0.5, 0.2098], ["Si", 0.6667, 0.8333, 0.2098], ["Si", 0.5, 1.0, 0.2098], ["Si", 0.6667, 0.3333, 0.2098], ["Si", 0.8333, 0.6667, 0.2098], ["Si", 0.8333, 0.1667, 0.2098], ["C", 0.1667, 0.6667, 0.223], ["C", 0.3333, 0.0, 0.223], ["C", 0.1667, 0.1667, 0.223], ["C", 0.3333, 0.5, 0.223], ["C", 0.5, 0.8333, 0.223], ["C", 0.5, 0.3333, 0.223], ["C", 0.6667, 0.6667, 0.223], ["C", 0.8333, 0.0, 0.223], ["C", 0.6667, 0.1667, 0.223], ["C", 0.8333, 0.5, 0.223], ["C", 0.0, 0.8333, 0.223], ["C", 0.0, 0.3333, 0.223], ["H", 0.1667, 0.6667, 0.2453], ["H", 0.3333, 0.0, 0.2453], ["H", 0.1667, 0.1667, 0.2453], ["H", 0.3333, 0.5, 0.2453], ["H", 0.5, 0.8333, 0.2453], ["H", 0.5, 0.3333, 0.2453], ["H", 0.6667, 0.6667, 0.2453], ["H", 0.8333, 0.0, 0.2453], ["H", 0.6667, 0.1667, 0.2453], ["H", 0.8333, 0.5, 0.2453], ["H", 0.0, 0.8333, 0.2453], ["H", 0.0, 0.3333, 0.2453], ["Hf", 0.9939, 0.3591, 0.6371], ["Hf", 0.6702, 0.2247, 0.7872], ["O", 0.0219, 0.8545, 0.9186], ["O", 0.3438, 0.4752, 0.8309], ["O", 0.4869, 0.5066, 0.9668], ["Ba", 0.0494, 0.7258, 0.7074], ["O", 0.7473, 0.1249, 0.7646], ["O", 0.7697, 0.2639, 0.8838], ["Ba", 0.0999, 0.3922, 0.9372], ["Ba", 0.6306, 0.3179, 0.6267], ["O", 0.0563, 0.4889, 0.7293], ["Hf", 0.6541, 0.5612, 0.6845], ["Ba", 0.3948, 0.5348, 0.6347], ["O", 0.5709, 0.6855, 0.6785], ["O", 0.6391, 0.8118, 0.6055], ["O", 0.2855, 0.4608, 0.8964], ["Hf", 0.1912, 0.0306, 0.9387], ["O", 0.8516, 0.1945, 0.6076], ["Hf", 0.86, 0.489, 0.8763], ["Hf", 0.6907, 0.53, 0.7585], ["Ba", 0.8053, 0.31, 0.7117], ["Hf", 0.0016, 0.6846, 0.634], ["O", 0.8281, 0.6721, 0.9645], ["O", 0.0178, 0.2361, 0.8209], ["Ba", 0.6004, 0.1993, 0.9305], ["Ba", 0.8413, 0.972, 0.7952], ["O", 0.9809, 0.4337, 0.8517], ["O", 0.714, 0.144, 0.8246], ["O", 0.7675, 0.5646, 0.7188], ["O", 0.6268, 0.312, 0.751], ["Hf", 0.9878, 0.6672, 0.9365], ["O", 0.1405, 0.1723, 0.9182], ["O", 0.6579, 0.833, 0.9657], ["O", 0.2889, 0.6198, 0.9672], ["Ba", 0.2414, 0.6133, 0.8622], ["O", 0.8486, 0.67, 0.6054], ["Hf", 0.2107, 0.2596, 0.8198], ["Ba", 0.1241, 0.8263, 0.7917], ["Ba", 0.491, 0.1064, 0.8577], ["O", 0.5631, 0.4343, 0.7951], ["O", 0.2704, 0.3591, 0.7811], ["Ba", 0.6189, 0.7687, 0.8657], ["O", 0.0261, 0.0186, 0.9665], ["O", 0.1572, 0.8209, 0.6053], ["O", 0.3229, 0.0828, 0.9055], ["Ba", 0.3644, 0.8653, 0.6389], ["O", 0.1109, 0.8566, 0.6594], ["O", 0.8517, 0.6945, 0.7799], ["O", 0.9922, 0.5254, 0.9656], ["O", 0.1321, 0.0587, 0.8016], ["Hf", 0.749, 0.5609, 0.8203], ["Hf", 0.6354, 0.5498, 0.937], ["O", 0.8636, 0.03, 0.866], ["O", 0.4573, 0.8684, 0.8749], ["Ba", 0.2407, 0.4801, 0.702], ["O", 0.8209, 0.6262, 0.6599], ["O", 0.5072, 0.3811, 0.9126], ["O", 0.2728, 0.2028, 0.8558], ["O", 0.0906, 0.5758, 0.6553], ["O", 0.8186, 0.2938, 0.6595], ["Ba", 0.0554, 0.9375, 0.8692], ["Ba", 0.8412, 0.9759, 0.9298], ["O", 0.9256, 0.6758, 0.8467], ["O", 0.6631, 0.3769, 0.9663], ["O", 0.1091, 0.3114, 0.6646], ["Ba", 0.0715, 0.4521, 0.7821], ["O", 0.5207, 0.0314, 0.6051], ["O", 0.3472, 0.6739, 0.7874], ["O", 0.328, 0.6795, 0.605], ["Ba", 0.4578, 0.8822, 0.7554], ["Ba", 0.1914, 0.1313, 0.643], ["O", 0.0592, 0.5963, 0.9042], ["O", 0.6508, 0.696, 0.8161], ["O", 0.2335, 0.895, 0.7445], ["O", 0.6439, 0.7069, 0.9147], ["O", 0.4881, 0.9904, 0.9647], ["Hf", 0.4517, 0.5607, 0.7945], ["O", 0.5325, 0.4834, 0.6036], ["O", 0.5051, 0.3729, 0.6718], ["O", 0.4612, 0.0791, 0.7911], ["Hf", 0.3172, 0.295, 0.8946], ["O", 0.1577, 0.3428, 0.6075], ["O", 0.8159, 0.4394, 0.7967], ["Hf", 0.8681, 0.2111, 0.8524], ["O", 0.8004, 0.5372, 0.9147], ["O", 0.3359, 0.1655, 0.9666], ["Ba", 0.4446, 0.783, 0.9317], ["O", 0.8446, 0.1811, 0.9628], ["O", 0.1567, 0.8379, 0.964], ["Ba", 0.3455, 0.181, 0.7577], ["O", 0.0001, 0.9999, 0.6065], ["O", 0.6782, 0.4317, 0.8532], ["O", 0.3565, 0.1759, 0.6054], ["O", 0.5467, 0.5937, 0.7538], ["Ba", 0.8013, 0.8965, 0.6417], ["O", 0.9799, 0.5003, 0.6059]]}, "structure_after_r2scan": {"lattice_angstrom": [[9.228, 5.328, 0.0], [-9.228, 5.328, 0.0], [0.0, 0.0, 47.999]], "sites_fractional": [["Si", 0.9991, 0.4987, 0.5711], ["Si", 0.1645, 0.8306, 0.5713], ["Si", 0.9984, 0.9996, 0.5728], ["Si", 0.167, 0.335, 0.5731], ["Si", 0.3332, 0.6686, 0.5716], ["Si", 0.334, 0.1646, 0.5721], ["Si", 0.5086, 0.5003, 0.5712], ["Si", 0.6604, 0.8312, 0.5724], ["Si", 0.5013, 0.0032, 0.5717], ["Si", 0.6675, 0.3338, 0.5606], ["Si", 0.8347, 0.6711, 0.5712], ["Si", 0.8397, 0.1716, 0.5734], ["C", 0.1646, 0.6647, 0.558], ["C", 0.3322, 0.9984, 0.5585], ["C", 0.1673, 0.1679, 0.5595], ["C", 0.3372, 0.5006, 0.5595], ["C", 0.4985, 0.8357, 0.558], ["C", 0.4988, 0.3307, 0.5566], ["C", 0.6689, 0.669, 0.5579], ["C", 0.8313, 0.0007, 0.5596], ["C", 0.6709, 0.1678, 0.5579], ["C", 0.8346, 0.503, 0.5576], ["C", 0.0009, 0.835, 0.5581], ["C", 0.0023, 0.3353, 0.5583], ["Si", 0.1667, 0.666, 0.5188], ["Si", 0.3321, 0.9987, 0.5191], ["Si", 0.1663, 0.1664, 0.5196], ["Si", 0.334, 0.5003, 0.5195], ["Si", 0.4992, 0.8334, 0.519], ["Si", 0.4982, 0.3325, 0.5173], ["Si", 0.6673, 0.6681, 0.5188], ["Si", 0.8332, 0.0003, 0.5197], ["Si", 0.6675, 0.1653, 0.5178], ["Si", 0.8347, 0.5017, 0.5174], ["Si", 0.0, 0.8343, 0.5189], ["Si", 0.0011, 0.3334, 0.519], ["C", 0.1667, 0.5, 0.5055], ["C", 0.3333, 0.8333, 0.5055], ["C", 0.1667, 1.0, 0.5055], ["C", 0.3333, 0.3333, 0.5055], ["C", 0.5, 0.6667, 0.5055], ["C", 0.5, 0.1667, 0.5055], ["C", 0.6667, 0.5, 0.5055], ["C", 0.8333, 0.8333, 0.5055], ["C", 0.6667, 1.0, 0.5055], ["C", 0.8333, 0.3333, 0.5055], ["C", 0.0, 0.6667, 0.5055], ["C", 0.0, 0.1667, 0.5055], ["Si", 0.1667, 0.5, 0.466], ["Si", 0.3333, 0.8333, 0.466], ["Si", 0.1667, 1.0, 0.466], ["Si", 0.3333, 0.3333, 0.466], ["Si", 0.5, 0.6667, 0.466], ["Si", 0.5, 0.1667, 0.466], ["Si", 0.6667, 0.5, 0.466], ["Si", 0.8333, 0.8333, 0.466], ["Si", 0.6667, 1.0, 0.466], ["Si", 0.8333, 0.3333, 0.466], ["Si", 0.0, 0.6667, 0.466], ["Si", 0.0, 0.1667, 0.466], ["C", 0.1667, 0.6667, 0.4529], ["C", 0.3333, 0.0, 0.4529], ["C", 0.1667, 0.1667, 0.4529], ["C", 0.3333, 0.5, 0.4529], ["C", 0.5, 0.8333, 0.4529], ["C", 0.5, 0.3333, 0.4529], ["C", 0.6667, 0.6667, 0.4529], ["C", 0.8333, 0.0, 0.4529], ["C", 0.6667, 0.1667, 0.4529], ["C", 0.8333, 0.5, 0.4529], ["C", 0.0, 0.8333, 0.4529], ["C", 0.0, 0.3333, 0.4529], ["Si", 0.1667, 0.6667, 0.4136], ["Si", 0.3333, 0.0, 0.4136], ["Si", 0.1667, 0.1667, 0.4136], ["Si", 0.3333, 0.5, 0.4136], ["Si", 0.5, 0.8333, 0.4136], ["Si", 0.5, 0.3333, 0.4136], ["Si", 0.6667, 0.6667, 0.4136], ["Si", 0.8333, 0.0, 0.4136], ["Si", 0.6667, 0.1667, 0.4136], ["Si", 0.8333, 0.5, 0.4136], ["Si", 0.0, 0.8333, 0.4136], ["Si", 0.0, 0.3333, 0.4136], ["C", 1.0, 0.5, 0.4006], ["C", 0.1667, 0.8333, 0.4006], ["C", 0.0, 0.0, 0.4006], ["C", 0.1667, 0.3333, 0.4006], ["C", 0.3333, 0.6667, 0.4006], ["C", 0.3333, 0.1667, 0.4006], ["C", 0.5, 0.5, 0.4006], ["C", 0.6667, 0.8333, 0.4006], ["C", 0.5, 1.0, 0.4006], ["C", 0.6667, 0.3333, 0.4006], ["C", 0.8333, 0.6667, 0.4006], ["C", 0.8333, 0.1667, 0.4006], ["Si", 1.0, 0.5, 0.3611], ["Si", 0.1667, 0.8333, 0.3611], ["Si", 0.0, 0.0, 0.3611], ["Si", 0.1667, 0.3333, 0.3611], ["Si", 0.3333, 0.6667, 0.3611], ["Si", 0.3333, 0.1667, 0.3611], ["Si", 0.5, 0.5, 0.3611], ["Si", 0.6667, 0.8333, 0.3611], ["Si", 0.5, 1.0, 0.3611], ["Si", 0.6667, 0.3333, 0.3611], ["Si", 0.8333, 0.6667, 0.3611], ["Si", 0.8333, 0.1667, 0.3611], ["C", 0.1667, 0.6667, 0.348], ["C", 0.3333, 0.0, 0.348], ["C", 0.1667, 0.1667, 0.348], ["C", 0.3333, 0.5, 0.348], ["C", 0.5, 0.8333, 0.348], ["C", 0.5, 0.3333, 0.348], ["C", 0.6667, 0.6667, 0.348], ["C", 0.8333, 0.0, 0.348], ["C", 0.6667, 0.1667, 0.348], ["C", 0.8333, 0.5, 0.348], ["C", 0.0, 0.8333, 0.348], ["C", 0.0, 0.3333, 0.348], ["H", 0.1667, 0.6667, 0.3257], ["H", 0.3333, 0.0, 0.3257], ["H", 0.1667, 0.1667, 0.3257], ["H", 0.3333, 0.5, 0.3257], ["H", 0.5, 0.8333, 0.3257], ["H", 0.5, 0.3333, 0.3257], ["H", 0.6667, 0.6667, 0.3257], ["H", 0.8333, 0.0, 0.3257], ["H", 0.6667, 0.1667, 0.3257], ["H", 0.8333, 0.5, 0.3257], ["H", 0.0, 0.8333, 0.3257], ["H", 0.0, 0.3333, 0.3257], ["Si", 0.9977, 0.5038, 0.9996], ["Si", 0.1652, 0.8314, 0.9994], ["Si", 1.0, 0.9984, 0.9996], ["Si", 0.1667, 0.3322, 0.0089], ["Si", 0.3243, 0.6587, 0.9995], ["Si", 0.3369, 0.1669, 0.0003], ["Si", 0.4982, 0.4988, 0.9999], ["Si", 0.6633, 0.8317, 0.9988], ["Si", 0.4956, 0.9945, 0.998], ["Si", 0.665, 0.3385, 0.999], ["Si", 0.8311, 0.6654, 0.9989], ["Si", 0.8318, 0.1641, 0.9965], ["C", 0.1638, 0.6663, 0.0132], ["C", 0.3315, 0.9978, 0.0127], ["C", 0.167, 0.1649, 0.0135], ["C", 0.3334, 0.4989, 0.0142], ["C", 0.495, 0.8283, 0.0123], ["C", 0.4985, 0.3335, 0.0135], ["C", 0.6656, 0.6657, 0.0125], ["C", 0.8332, 0.0002, 0.0119], ["C", 0.6657, 0.1669, 0.0106], ["C", 0.8324, 0.5007, 0.0131], ["C", 0.9983, 0.8314, 0.0125], ["C", 0.9983, 0.3337, 0.0117], ["Si", 0.1662, 0.6676, 0.0523], ["Si", 0.3335, 0.9992, 0.052], ["Si", 0.1669, 0.1656, 0.0534], ["Si", 0.3346, 0.5008, 0.0536], ["Si", 0.4988, 0.8326, 0.0516], ["Si", 0.5003, 0.3332, 0.0523], ["Si", 0.6671, 0.6665, 0.0519], ["Si", 0.8324, 0.9995, 0.0515], ["Si", 0.6661, 0.166, 0.051], ["Si", 0.8332, 0.5007, 0.0522], ["Si", 0.9989, 0.8321, 0.052], ["Si", 0.9986, 0.3332, 0.0528], ["C", 0.1667, 0.5, 0.0655], ["C", 0.3333, 0.8333, 0.0655], ["C", 0.1667, 1.0, 0.0655], ["C", 0.3333, 0.3333, 0.0655], ["C", 0.5, 0.6667, 0.0655], ["C", 0.5, 0.1667, 0.0655], ["C", 0.6667, 0.5, 0.0655], ["C", 0.8333, 0.8333, 0.0655], ["C", 0.6667, 1.0, 0.0655], ["C", 0.8333, 0.3333, 0.0655], ["C", 0.0, 0.6667, 0.0655], ["C", 0.0, 0.1667, 0.0655], ["Si", 0.1667, 0.5, 0.1049], ["Si", 0.3333, 0.8333, 0.1049], ["Si", 0.1667, 1.0, 0.1049], ["Si", 0.3333, 0.3333, 0.1049], ["Si", 0.5, 0.6667, 0.1049], ["Si", 0.5, 0.1667, 0.1049], ["Si", 0.6667, 0.5, 0.1049], ["Si", 0.8333, 0.8333, 0.1049], ["Si", 0.6667, 1.0, 0.1049], ["Si", 0.8333, 0.3333, 0.1049], ["Si", 0.0, 0.6667, 0.1049], ["Si", 0.0, 0.1667, 0.1049], ["C", 0.1667, 0.6667, 0.1181], ["C", 0.3333, 0.0, 0.1181], ["C", 0.1667, 0.1667, 0.1181], ["C", 0.3333, 0.5, 0.1181], ["C", 0.5, 0.8333, 0.1181], ["C", 0.5, 0.3333, 0.1181], ["C", 0.6667, 0.6667, 0.1181], ["C", 0.8333, 0.0, 0.1181], ["C", 0.6667, 0.1667, 0.1181], ["C", 0.8333, 0.5, 0.1181], ["C", 0.0, 0.8333, 0.1181], ["C", 0.0, 0.3333, 0.1181], ["Si", 0.1667, 0.6667, 0.1574], ["Si", 0.3333, 0.0, 0.1574], ["Si", 0.1667, 0.1667, 0.1574], ["Si", 0.3333, 0.5, 0.1574], ["Si", 0.5, 0.8333, 0.1574], ["Si", 0.5, 0.3333, 0.1574], ["Si", 0.6667, 0.6667, 0.1574], ["Si", 0.8333, 0.0, 0.1574], ["Si", 0.6667, 0.1667, 0.1574], ["Si", 0.8333, 0.5, 0.1574], ["Si", 0.0, 0.8333, 0.1574], ["Si", 0.0, 0.3333, 0.1574], ["C", 1.0, 0.5, 0.1704], ["C", 0.1667, 0.8333, 0.1704], ["C", 0.0, 0.0, 0.1704], ["C", 0.1667, 0.3333, 0.1704], ["C", 0.3333, 0.6667, 0.1704], ["C", 0.3333, 0.1667, 0.1704], ["C", 0.5, 0.5, 0.1704], ["C", 0.6667, 0.8333, 0.1704], ["C", 0.5, 1.0, 0.1704], ["C", 0.6667, 0.3333, 0.1704], ["C", 0.8333, 0.6667, 0.1704], ["C", 0.8333, 0.1667, 0.1704], ["Si", 1.0, 0.5, 0.2098], ["Si", 0.1667, 0.8333, 0.2098], ["Si", 0.0, 0.0, 0.2098], ["Si", 0.1667, 0.3333, 0.2098], ["Si", 0.3333, 0.6667, 0.2098], ["Si", 0.3333, 0.1667, 0.2098], ["Si", 0.5, 0.5, 0.2098], ["Si", 0.6667, 0.8333, 0.2098], ["Si", 0.5, 1.0, 0.2098], ["Si", 0.6667, 0.3333, 0.2098], ["Si", 0.8333, 0.6667, 0.2098], ["Si", 0.8333, 0.1667, 0.2098], ["C", 0.1667, 0.6667, 0.223], ["C", 0.3333, 0.0, 0.223], ["C", 0.1667, 0.1667, 0.223], ["C", 0.3333, 0.5, 0.223], ["C", 0.5, 0.8333, 0.223], ["C", 0.5, 0.3333, 0.223], ["C", 0.6667, 0.6667, 0.223], ["C", 0.8333, 0.0, 0.223], ["C", 0.6667, 0.1667, 0.223], ["C", 0.8333, 0.5, 0.223], ["C", 0.0, 0.8333, 0.223], ["C", 0.0, 0.3333, 0.223], ["H", 0.1667, 0.6667, 0.2453], ["H", 0.3333, 0.0, 0.2453], ["H", 0.1667, 0.1667, 0.2453], ["H", 0.3333, 0.5, 0.2453], ["H", 0.5, 0.8333, 0.2453], ["H", 0.5, 0.3333, 0.2453], ["H", 0.6667, 0.6667, 0.2453], ["H", 0.8333, 0.0, 0.2453], ["H", 0.6667, 0.1667, 0.2453], ["H", 0.8333, 0.5, 0.2453], ["H", 0.0, 0.8333, 0.2453], ["H", 0.0, 0.3333, 0.2453], ["Hf", 0.9967, 0.3521, 0.6365], ["Hf", 0.6871, 0.1748, 0.7865], ["O", 0.0254, 0.8356, 0.9187], ["O", 0.3519, 0.4389, 0.8272], ["O", 0.4898, 0.5011, 0.9661], ["Ba", 0.0677, 0.6877, 0.7051], ["O", 0.7624, 0.0682, 0.766], ["O", 0.7932, 0.2337, 0.8853], ["Ba", 0.114, 0.3779, 0.9387], ["Ba", 0.6284, 0.3086, 0.6268], ["O", 0.0858, 0.4555, 0.7294], ["Hf", 0.6549, 0.5278, 0.6882], ["Ba", 0.3908, 0.5263, 0.6355], ["O", 0.5714, 0.654, 0.6836], ["O", 0.638, 0.8122, 0.6057], ["O", 0.2913, 0.4318, 0.8948], ["Hf", 0.1937, 0.0121, 0.9399], ["O", 0.851, 0.1964, 0.607], ["Hf", 0.8764, 0.4587, 0.8766], ["Hf", 0.7178, 0.4755, 0.7577], ["Ba", 0.8403, 0.2766, 0.7099], ["Hf", 0.9969, 0.6704, 0.6332], ["O", 0.831, 0.6605, 0.9639], ["O", 0.0322, 0.1991, 0.8207], ["Ba", 0.6161, 0.1867, 0.9313], ["Ba", 0.8555, 0.9264, 0.7987], ["O", 0.995, 0.4015, 0.8511], ["O", 0.7282, 0.1143, 0.8256], ["O", 0.7929, 0.5219, 0.718], ["O", 0.6502, 0.2592, 0.7492], ["Hf", 0.9896, 0.6475, 0.9363], ["O", 0.143, 0.1499, 0.9174], ["O", 0.6619, 0.8335, 0.9655], ["O", 0.2925, 0.6171, 0.967], ["Ba", 0.2536, 0.5824, 0.8613], ["O", 0.8464, 0.6671, 0.6052], ["Hf", 0.2234, 0.2188, 0.8188], ["Ba", 0.1459, 0.79, 0.7903], ["Ba", 0.5045, 0.0809, 0.8576], ["O", 0.5795, 0.3851, 0.7942], ["O", 0.2834, 0.3084, 0.7793], ["Ba", 0.6253, 0.7284, 0.8655], ["O", 0.0276, 0.0097, 0.9662], ["O", 0.1552, 0.8154, 0.6056], ["O", 0.3289, 0.0598, 0.907], ["Ba", 0.3646, 0.8602, 0.6381], ["O", 0.0909, 0.8385, 0.6596], ["O", 0.868, 0.6515, 0.7798], ["O", 0.9942, 0.5104, 0.9655], ["O", 0.144, 0.0139, 0.8029], ["Hf", 0.766, 0.5192, 0.8191], ["Hf", 0.6379, 0.5275, 0.9374], ["O", 0.8732, 0.9899, 0.8635], ["O", 0.4678, 0.8391, 0.8736], ["Ba", 0.2782, 0.4405, 0.7057], ["O", 0.8033, 0.5914, 0.6591], ["O", 0.513, 0.3601, 0.9124], ["O", 0.2853, 0.1725, 0.8558], ["O", 0.0903, 0.5683, 0.6542], ["O", 0.8206, 0.2854, 0.6591], ["Ba", 0.0688, 0.9042, 0.8694], ["Ba", 0.8458, 0.9617, 0.9291], ["O", 0.9396, 0.6375, 0.8461], ["O", 0.662, 0.3669, 0.9659], ["O", 0.1117, 0.3061, 0.6654], ["Ba", 0.0945, 0.4151, 0.7821], ["O", 0.5175, 0.0291, 0.605], ["O", 0.3761, 0.6286, 0.7813], ["O", 0.327, 0.6722, 0.6053], ["Ba", 0.4805, 0.8454, 0.752], ["Ba", 0.1824, 0.1171, 0.6422], ["O", 0.0678, 0.5757, 0.9042], ["O", 0.6616, 0.6449, 0.8152], ["O", 0.2544, 0.8602, 0.7423], ["O", 0.65, 0.6877, 0.9151], ["O", 0.4845, 0.9825, 0.9645], ["Hf", 0.4691, 0.5097, 0.7917], ["O", 0.531, 0.4835, 0.604], ["O", 0.4958, 0.347, 0.6749], ["O", 0.4777, 0.033, 0.7896], ["Hf", 0.3225, 0.2649, 0.8946], ["O", 0.1576, 0.3396, 0.6074], ["O", 0.8313, 0.3971, 0.7933], ["Hf", 0.8839, 0.1787, 0.8526], ["O", 0.8061, 0.5143, 0.914], ["O", 0.3333, 0.161, 0.9665], ["Ba", 0.4527, 0.7742, 0.9318], ["O", 0.8488, 0.1749, 0.9628], ["O", 0.1563, 0.8254, 0.9644], ["Ba", 0.3697, 0.1433, 0.756], ["O", 0.9941, 0.994, 0.6065], ["O", 0.6948, 0.3905, 0.8525], ["O", 0.355, 0.1753, 0.6056], ["O", 0.5572, 0.5146, 0.749], ["Ba", 0.7965, 0.8417, 0.641], ["O", 0.9786, 0.495, 0.6055]]}, "definitions": "The barrier for holes is the channel's valence edge less the insulator's, and that for electrons is the insulator's conduction edge less the channel's. By our own rule, the glass's valence edge passes over one filled level for every 20 anions, which in oxides usually puts it 0.2 to 0.7 eV under the highest, and with nitrogen can put it further. Its conduction edge passes over up to as many empty levels that are spread over fewer than ten atoms.", "run_times": ["r²SCAN and HSE06 on the channel's crystal (8 atoms): 8 s on 16 vCPUs (Intel Xeon).", "melt, quench and vibrations of the glass with PET-MAD, 6 runs (96 atoms): 1,616 to 1,726 s each on 4 vCPUs (AMD EPYC).", "r²SCAN relaxation of the glass in the DFT code, 6 runs (96 atoms): 256 to 1,363 s each on 16 vCPUs (AMD EPYC, Intel Xeon).", "levels of the glass in the DFT code, once with HSE06 and twice with dielectric-dependent PBE0, 6 runs (96 atoms): 517 to 951 s each on 16 vCPUs (AMD EPYC).", "melt and quench of the insulator on the channel with PET-MAD, 10 runs (264 atoms): 1,079 to 1,382 s each on 16 vCPUs (AMD EPYC).", "r²SCAN relaxation of the stack in the DFT code, 10 runs (360 atoms): 238 to 875 s each on 16 vCPUs (Intel Xeon)."]}